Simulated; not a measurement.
{"formula": "Ti3FeN", "space_group": "Cmcm", "property": "electric field gradients and quadrupole couplings", "method": {"name": "r²SCAN", "program": "dft", "known_error": "In our tests on 74 crystals, none a known magnet or with a U, 83 quadrupole couplings lay typically 10% from the measured ones, but small ones can be far off, and in four salts with nearly degenerate d orbitals Fe's Mössbauer splittings were mostly 1.6 to 3 times too large."}, "notes": ["The gradients are for atoms at rest. Vzz is the tensor's principal value of largest size. A coupling is the size of eQVzz/h, for the isotope's tabulated quadrupole moment Q (Stone, IAEA, INDC(NDS)-0833, 2021). A site's number counts its element's sites in the structure's order.", "The gradients are those of the magnetic state, whose order, uneven filling of the orbitals or slight distortion can give a site a gradient or an asymmetry that the structure's symmetry forbids. Where it makes a site's atoms differ, the largest is given. An NQR line leaves out the hyperfine field of that order, which would split it.", "The remaining notes are on the crystal's structure and ground state.", "r²SCAN can give a metal moments that are too large, or that the real one lacks, and can choose the wrong order."], "caution": "Some of these results are doubtful; see the notes after them.", "values": {"sites": {"Ti1": {"Vzz_1e21_V_per_m2": 4.12, "asymmetry": 0.73, "isotope": "49Ti", "quadrupole_coupling_size_MHz": 24.6, "highest_NQR_line_MHz": 4.98}, "Ti2": {"Vzz_1e21_V_per_m2": 2.91, "asymmetry": 0.46, "isotope": "49Ti", "quadrupole_coupling_size_MHz": 17.4, "highest_NQR_line_MHz": 3.65}, "Fe": {"Vzz_1e21_V_per_m2": -4.99, "asymmetry": 0.35}, "N": {"Vzz_1e21_V_per_m2": -0.44, "asymmetry": 0.18, "Vzz_axis": "along b", "isotope": "14N", "quadrupole_coupling_size_MHz": 0.219, "highest_NQR_line_MHz": 0.174}}}, "structure": {"cell": {"a": 3, "b": 10.427, "c": 8.077}, "sites": [["Ti", "4c", 0, 0.0599, 0.25], ["Ti", "8f", 0, 0.3677, 0.0594], ["Fe", "4c", 0, 0.7438, 0.25], ["N", "4a", 0, 0, 0]], "relaxed_in": "r²SCAN", "starting_structure": "a calculated one from the Open Quantum Materials Database"}, "ground_state": {"method": "r²SCAN", "program": "dft", "energy_above_hull_meV_per_atom": 84, "magnetic_order": "antiferromagnetic"}, "notes_on_the_results": {"notes": ["By Löwdin's projections, N's p orbital along the axis of Vzz holds 1.44 electrons, and the two across it 1.43 each on average. These counts move charge from anions to cations, so they compare only between sites with like neighbours, and to about 0.03 electron. In our tests an imbalance of under 0.2 electron followed the gradient poorly.", "At Ti1, Ti2 and Fe, a coarser mesh of k-points may change the gradient by up to a quarter, or by 0.04 × 10²¹ V/m² where it is small."]}, "run_times": {"this_property": ["r²SCAN single point with electric field gradients, 6 runs (20 atoms, spin-polarised): from 55 s (350 k-points) to 11 min (756 k-points) on 16 vCPUs, summing to 32 min.", "r²SCAN single point, 2 runs (20 atoms, 384 k-points, spin-polarised): 1.7 to 7.5 min each on 16 vCPUs.", "Together these used 11 vCPU-hours."]}}